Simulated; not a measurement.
{"material": "P6₃/mcm Zr₅Ge₃(10-10) on Fm-3m Co₂MnGe(110)", "family": "joints between two conductors", "design": {"substrate": "Co2MnGe", "film": "Zr5Ge3", "fit": 1}, "method": "One abrupt interface between two stoichiometric slabs in vacuum, at 0 K, with the film strained to the substrate. Indices are on the axes of each space group's standard setting. Each crystal was relaxed beforehand in r²SCAN+rVV10 in VASP. The learned potential PET-MAD ranked its faces and endings, and with D3 chose the arrangement, and but for magnetic metals and some other magnets set the film's thinning and inner displacements and each slab's far face, which DFT holds as they are. r²SCAN+rVV10 in our DFT code (PAW, 480 eV, dipole correction) relaxed up to 6 Å on each side of the interface, and the same atoms of each slab alone, for up to three pairs of endings. The values are those of the pair with the highest work of separation less the cost of its two cuts, which is the potential's less what the bare slabs gain in DFT.", "check_against_measurements": {"summary": "The works were compared with published values for 30 pairs. The 6 pairs of solid elements, whose values rest on estimated surface energies, were 0.27 J/m² off (root mean square), but the 24 of a metal on a carbide, nitride or boride, mostly measured as liquid drops and then raised by 28% (the median by which the solid metals' calculated surface energies exceed their liquids' measured surface tensions), were 1.3 J/m² too high on average, and their differences hardly beat predicting none (1.15 against 1.26 J/m²). The work functions of 41 faces, nearly all of elements, were 0.31 eV off, and 0.11 eV too low on average. Works between other compounds, and the distance, are unchecked. About a fifth of the library was added after this comparison: most of its magnets, ordered alloys and semimetals, every crystal of over 24 atoms, and those with Pr, Nd or a noble gas.", "properties": {"work of separation": {"bar": "missed, with an error in a change of 1.18 J/m², against a bar of 0.45 and 1.44 for predicting no change", "least_change_taken_as_resolved": "1.45 J/m²"}, "contact potential": {"bar": "missed, with an error in a change of 0.41 eV, against a bar of 0.30 and 0.82 for predicting no change", "least_change_taken_as_resolved": "0.45 eV"}}}, "warnings": ["r²SCAN often makes a magnetic metal's moments too large, as it may Co₂MnGe's.", "Nothing tests how far the two crystals would react in time, or whether this interface could be grown. Other faces, endings or oxygen contents can give very different values."], "substrate": {"formula": "Co2MnGe", "space_group": "Fm-3m", "lattice_lengths_A": [5.669, 5.669, 5.669], "face": "(110)", "cells_in_the_ending": 1, "outer_planes_before_relaxing": "Co₂MnGe, Co₂MnGe at 2.0 Å", "on_the_relaxed_bare_face": "each element's outermost atom lies at a depth of 0.0 Å for Mn, 0.0 Å for Ge and 0.0 Å for Co", "bare_work_function_eV": 4.69}, "film": {"formula": "Zr5Ge3", "space_group": "P6_3/mcm", "lattice_lengths_A": [8.062, 8.062, 5.594], "face": "(10-10)", "cells_in_the_ending": 1, "outer_planes_before_relaxing": "Zr₂, Zr₂ at 0.6 Å, Ge₂ at 0.9 Å, Ge₂ at 2.5 Å", "on_the_relaxed_bare_face": "each element's outermost atom lies at a depth of 0.0 Å for Zr and 0.4 Å for Ge", "note": "The lattice lengths are the unstrained crystal's, and the bare levels the strained film's.", "bare_work_function_eV": 3.55}, "fit": "1 cell of Zr₅Ge₃(10-10) on 2 of Co₂MnGe(110), with [0001] along [001], in 45.5 Å² and 80 atoms; the film is strained by +1.3% and −0.5% in the plane and +0.0% along its normal", "values": {"work_of_separation_J_per_m2": 3.64, "shortest_distance_across_A": 2.48, "contact_potential_eV": -1.14}, "standard_errors": {"work_of_separation_J_per_m2": 0.13, "contact_potential_eV": 0.4, "shortest_distance_across_A": 0.02}, "definitions": {"work_of_separation_J_per_m2": "The energy to part the interface into two relaxed slabs, with the film still strained.", "shortest_distance_across_A": "The shortest distance between an atom of the substrate and one of the film.", "contact_potential_eV": "The film's work function less the substrate's, on the bare faces that join.", "standard_errors": "Rough allowances for tied endings, a field in a slab, charge in r²SCAN's bands or a semimetal's gap on the k-mesh. They aren't statistical, and leave out the method's own error."}, "search": ["the learned potential PET-MAD, with D3's dispersion, relaxed 30 placings of 3 pairs of endings, and has a work of separation of 3.77 J/m² for this one", "Co₂MnGe ends, before relaxing and in one cell of its face, in Co₂MnGe, Co₂MnGe at 2.0 Å", "Zr₅Ge₃ ends, before relaxing and in one cell of its face, in Zr₂, Zr₂ at 0.6 Å, Ge₂ at 0.9 Å, Ge₂ at 2.5 Å", "the potential has no spin, and was given Ni in place of Co and Cr in place of Mn", "in the search, magnetic Co₂MnGe kept its bulk's structure throughout"], "other_endings": ["in the same DFT with Zr₅Ge₃ ending in Ge₂, Zr₂ at 0.4 Å, Zr₂ at 0.9 Å, Zr₂Ge₂ at 2.7 Å, which ranks 0.24 J/m² behind: contact potential −0.33 eV and work of separation 3.37 J/m², with a bare work function of 4.36 eV for Zr₅Ge₃ and Ge–Co nearest across (its joined cell's furthest atom, of Zr, moved 0.33 Å)", "in the same DFT with Zr₅Ge₃ ending in Zr₂Ge₂, Zr₂ at 1.8 Å, Zr₂ at 2.3 Å, Ge₂ at 2.7 Å, which ranks 0.71 J/m² behind: contact potential −0.99 eV and work of separation 2.97 J/m², with a bare work function of 3.70 eV for Zr₅Ge₃ and Ge–Mn nearest across (its joined cell's furthest atom, of Ge, moved 0.23 Å)", "another pair of endings ties with the first, in this ranking or in the potential's alone, so its values could have come first"], "bonding": "shortest distance across 2.48 Å (Zr–Co, the film's atom first); contacts within 1.17 times their covalent radii and 0.7 Å of both atoms' shortest: Zr–Co 13.2 per nm² at 2.48–2.79 Å, Zr–Mn 8.8 per nm² at 2.80–3.12 Å, Zr–Ge 8.8 per nm² at 2.86–3.16 Å", "magnetism": ["bulk Co₂MnGe is ferromagnetic, with 1.0 µB on Co and 3.2 µB on Mn and 5.0 µB for each formula unit, which came lowest from 10 collinear starts in VASP's r²SCAN before it was relaxed, by 159 meV for each magnetic atom; longer and non-collinear orders weren't tried, and the real crystal's may differ", "in our DFT code's spheres, which differ from VASP's, its magnetic atoms nearest the interface have 1.0 to 1.2 µB on Co and 3.4 µB on Mn, against 1.4 µB on Co and 3.6 µB on Mn at the bare face; inside the slab they have 1.0 µB on Co and 3.2 µB on Mn", "with spins started as in the bulk, the joined cell has 63.4 µB, and its parts 65.4"], "moments_of_the_structures_atoms_bohr_magnetons": [1.4, 1.4, 3.53, -0.07, 1.08, 1.08, 3.15, -0.05, 1.04, 1.05, 3.15, -0.04, 1.06, 1.06, 3.14, -0.05, 1.1, 1.06, 3.18, -0.05, 1.0, 1.02, 3.37, -0.03, 1.4, 1.4, 3.53, -0.08, 1.08, 1.08, 3.15, -0.05, 1.05, 1.04, 3.17, -0.05, 1.07, 1.07, 3.14, -0.05, 1.06, 1.09, 3.22, -0.04, 1.2, 1.19, 3.37, -0.03, -0.0, -0.0, -0.0, -0.0, -0.0, -0.0, -0.0, -0.0, 0.0, 0.0, -0.0, -0.0, -0.0, -0.01, -0.0, -0.0, 0.0, 0.0, -0.0, -0.0, 0.03, 0.03, -0.02, -0.03, -0.01, -0.01, 0.0, 0.0, -0.04, -0.1, -0.1, -0.1], "structure": {"cell_A": [[0.0, 5.669, 0.0], [-8.017, 0.0, 0.0], [0.0, 0.0, 38.4]], "symbols": "Co Co Mn Ge Co Co Mn Ge Co Co Mn Ge Co Co Mn Ge Co Co Mn Ge Co Co Mn Ge Co Co Mn Ge Co Co Mn Ge Co Co Mn Ge Co Co Mn Ge Co Co Mn Ge Co Co Mn Ge Zr Zr Ge Ge Zr Zr Zr Zr Ge Ge Ge Ge Zr Zr Zr Zr Zr Zr Ge Ge Zr Zr Zr Zr Ge Ge Ge Ge Zr Zr Zr Zr", "substrate_atoms": 48, "positions_from_the_learned_potential_A": [[-4.01, 1.42, 7.09], [-4.01, 4.25, 7.09], [-2.0, 2.83, 7.09], [-2.0, 0.0, 7.09], [-2.0, 4.25, 9.1], [-2.0, 1.42, 9.1], [-4.01, 0.0, 9.1], [-4.01, 2.83, 9.1], [-4.01, 1.42, 11.1], [-4.01, 4.25, 11.1], [-2.0, 2.83, 11.1], [-2.0, 0.0, 11.1], [-2.0, 4.25, 13.11], [-2.0, 1.42, 13.11], [-4.01, 0.0, 13.11], [-4.01, 2.83, 13.11], [-4.01, 1.42, 15.11], [-4.01, 4.25, 15.11], [-2.0, 2.83, 15.11], [-2.0, 0.0, 15.11], [-2.0, 4.25, 17.12], [-2.0, 1.42, 17.12], [-4.01, 0.0, 17.12], [-4.01, 2.83, 17.12], [0.0, 1.42, 7.09], [-8.02, 4.25, 7.09], [-6.01, 2.83, 7.09], [-6.01, 0.0, 7.09], [-6.01, 4.25, 9.1], [-6.01, 1.42, 9.1], [0.0, 0.0, 9.1], [-8.02, 2.83, 9.1], [-8.02, 1.42, 11.1], [0.0, 4.25, 11.1], [-6.01, 2.83, 11.1], [-6.01, 0.0, 11.1], [-6.01, 4.25, 13.11], [-6.01, 1.42, 13.11], [0.0, 0.0, 13.11], [0.0, 2.83, 13.11], [0.0, 1.42, 15.11], [0.0, 4.25, 15.11], [-6.01, 2.83, 15.11], [-6.01, 0.0, 15.11], [-6.01, 4.25, 17.12], [-6.01, 1.42, 17.12], [0.0, 0.0, 17.12], [0.0, 2.83, 17.12], [-7.83, 1.42, 31.27], [-4.22, 4.25, 31.26], [-5.06, 1.41, 31.3], [-7.0, 4.25, 31.31], [-3.01, 1.41, 29.58], [-1.02, 4.25, 29.58], [-6.03, 2.83, 28.98], [-6.03, 5.66, 28.98], [-3.58, 4.25, 28.64], [-0.46, 1.41, 28.64], [-4.46, 1.41, 27.07], [-7.59, 4.25, 27.07], [-2.01, 2.83, 26.68], [-2.02, 5.66, 26.68], [-5.01, 4.25, 26.13], [-7.04, 1.41, 26.13], [-3.99, 1.41, 24.36], [-0.04, 4.25, 24.36], [-1.12, 1.41, 24.36], [-2.91, 4.25, 24.36], [-7.07, 1.4, 22.59], [-4.99, 4.26, 22.6], [-2.02, 2.83, 22.02], [-2.02, 5.66, 22.05], [-7.52, 4.23, 21.68], [-4.54, 1.43, 21.69], [-0.43, 1.39, 20.05], [-3.61, 4.27, 20.06], [-6.03, 2.83, 19.48], [-6.03, 5.66, 19.57], [-0.93, 4.27, 19.33], [-3.12, 1.38, 19.33]], "relaxed_positions_A": [[-4.01, 1.42, 7.09], [-4.01, 4.25, 7.09], [-2.0, 2.83, 7.09], [-2.0, 0.0, 7.09], [-2.0, 4.25, 9.1], [-2.0, 1.42, 9.1], [-4.01, 0.0, 9.1], [-4.01, 2.83, 9.1], [-4.01, 1.42, 11.1], [-4.01, 4.25, 11.1], [-2.0, 2.83, 11.1], [-2.0, 0.0, 11.1], [-2.0, 4.26, 13.1], [-2.01, 1.41, 13.1], [-4.01, -0.0, 13.1], [-4.01, 2.83, 13.11], [-4.0, 1.39, 15.12], [-4.02, 4.26, 15.1], [-2.0, 2.83, 15.07], [-2.0, 0.0, 15.12], [-2.0, 4.18, 17.08], [-2.02, 1.49, 17.09], [-4.03, -0.09, 17.2], [-4.05, 2.87, 17.06], [0.0, 1.42, 7.09], [-8.02, 4.25, 7.09], [-6.01, 2.83, 7.09], [-6.01, 0.0, 7.09], [-6.01, 4.25, 9.1], [-6.01, 1.42, 9.1], [0.0, 0.0, 9.1], [-8.02, 2.83, 9.1], [-8.02, 1.42, 11.1], [0.0, 4.25, 11.1], [-6.01, 2.83, 11.1], [-6.01, 0.0, 11.1], [-6.01, 4.26, 13.12], [-6.01, 1.41, 13.12], [0.0, 0.0, 13.1], [0.0, 2.84, 13.11], [0.01, 1.41, 15.1], [-0.01, 4.28, 15.12], [-6.01, 2.83, 15.12], [-6.01, 0.0, 15.14], [-6.09, 4.25, 17.2], [-5.94, 1.42, 17.2], [0.02, 0.09, 17.2], [0.04, 2.8, 17.06], [-7.83, 1.42, 31.32], [-4.22, 4.25, 31.32], [-5.06, 1.41, 31.36], [-7.0, 4.25, 31.36], [-3.01, 1.41, 29.63], [-1.02, 4.25, 29.63], [-6.03, 2.83, 29.03], [-6.03, 5.66, 29.03], [-3.58, 4.25, 28.69], [-0.46, 1.41, 28.69], [-4.46, 1.42, 27.12], [-7.59, 4.25, 27.12], [-2.01, 2.83, 26.73], [-2.01, 5.67, 26.73], [-5.01, 4.25, 26.18], [-7.04, 1.41, 26.18], [-3.99, 1.41, 24.41], [-0.04, 4.25, 24.41], [-1.12, 1.41, 24.41], [-2.91, 4.25, 24.41], [-7.06, 1.41, 22.64], [-4.99, 4.25, 22.64], [-2.02, 2.83, 22.08], [-2.02, 5.67, 22.09], [-7.53, 4.24, 21.72], [-4.52, 1.42, 21.72], [-0.44, 1.38, 20.11], [-3.59, 4.29, 20.12], [-6.02, 2.83, 19.53], [-6.02, 5.67, 19.6], [-0.95, 4.21, 19.33], [-3.08, 1.45, 19.34]], "largest_force_eV_per_A": 0.067}, "run_times": ["structure search with the learned potential PET-MAD and D3 (80 atoms): 119 s on 16 vCPUs (Intel Xeon).", "r²SCAN+rVV10 relaxation of a slab in our DFT code, 7 runs (32 to 80 atoms): 30 to 1,541 s each on 16 vCPUs (AMD EPYC, Intel Xeon).", "r²SCAN+rVV10 single point of a slab in our DFT code, 3 runs (80 atoms): 302 to 477 s each on 60 vCPUs (AMD EPYC, Intel Xeon).", "r²SCAN+rVV10 single point of a slab in our DFT code, 4 runs (32 to 48 atoms): 27 to 77 s each on 16 vCPUs (AMD EPYC, Intel Xeon)."]}